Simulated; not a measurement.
{"formula": "NH4BeCl3", "space_group": "P1", "property": "band gap", "method": {"name": "HSE06, without phonons or spin–orbit coupling, but for the values that name the coupling", "program": "dft"}, "notes": ["Coordinates of k are in the reciprocal axes of the conventional cell."], "caution": "The crystal's structure or ground state is in some doubt; see the notes after the results.", "values": {"band_gap_eV": 6.66, "gap_type": "indirect", "valence_top_at": "zone-boundary point k = (0.5, 0, 0)", "conduction_bottom_at": "Γ", "least_direct_gap_eV": 6.71, "least_direct_gap_at": "Γ", "band_gap_with_spin_orbit_eV": 6.66}, "structure": {"cell": {"a": 5.727, "b": 7.334, "c": 11.663, "alpha": 89.32, "beta": 87.02, "gamma": 89.42}, "sites": [["N", "1a", 0, 0, 0], ["N", "1a", -0.1045, 0.4741, 0.4881], ["N", "1a", 0.4567, 0.9618, 0.2712], ["N", "1a", 0.4401, 0.488, 0.7872], ["H", "1a", -0.0155, 0.9306, 0.0771], ["H", "1a", 0.1449, 0.0805, -0.0003], ["H", "1a", 0.3152, 1.0477, 0.2772], ["H", "1a", 0.0294, 0.5664, 0.4847], ["H", "1a", -0.0984, 0.3983, 0.4141], ["H", "1a", 0.4335, 0.8614, 0.3327], ["H", "1a", 0.606, 1.0349, 0.2842], ["H", "1a", 0.4309, 0.5781, 0.7197], ["H", "1a", 0.4695, 0.9043, 0.1913], ["H", "1a", 0.4289, 0.5605, 0.8626], ["H", "1a", 0.3032, 0.3987, 0.7853], ["H", "1a", 0.5954, 0.4159, 0.782], ["H", "1a", 0.852, 0.0789, -0.0095], ["H", "1a", 0.9141, 0.3874, 0.5568], ["H", "1a", 0.7383, 0.5431, 0.4957], ["H", "1a", 1.0174, -0.092, 0.9338], ["Be", "1a", -0.1649, 0.989, 0.7083], ["Be", "1a", 0.2053, 0.6079, 0.135], ["Be", "1a", 0.4928, 0.9796, 0.5655], ["Be", "1a", 0.7065, 0.3555, 0.1399], ["Cl", "1a", 0.4174, 0.7424, 0.0211], ["Cl", "1a", 0.4443, 0.4813, 0.2392], ["Cl", "1a", 0.3714, 0.2032, 0.4956], ["Cl", "1a", 0.4762, 0.9924, 0.7416], ["Cl", "1a", 0.3895, 0.7275, 0.5176], ["Cl", "1a", 0.5265, 0.2141, 0.0275], ["Cl", "1a", 0.8939, 0.2181, 0.2554], ["Cl", "1a", 0.9699, 0.4763, 0.0364], ["Cl", "1a", 0.8522, 0.9734, 0.5324], ["Cl", "1a", 0.9441, 0.2375, 0.7553], ["Cl", "1a", 0.9562, 0.7601, 0.7758], ["Cl", "1a", 0.9987, 0.7536, 0.2432]], "relaxed_in": "r²SCAN+rVV10", "starting_structure": "a calculated one from the Alexandria database"}, "ground_state": {"method": "r²SCAN+rVV10", "program": "dft", "energy_above_hull_meV_per_atom": 13, "band_gap_eV": 5.81, "magnetic_order": "none"}, "notes_on_the_results": {"notes": ["Spin–orbit coupling doesn't change the gap in r²SCAN on this structure, and so is taken not to change HSE06's.", "The remaining notes are on the crystal's structure and ground state.", "The crystal's relaxation moved far from the starting structure."], "on_the_method": {"known_error": "In our tests on 19 halides to which it gave over 6 eV, HSE06 was 2 eV narrower than the measured gap on average."}}, "run_times": {"this_property": ["HSE06 single point with band energies (36 atoms, 12 k-points, bands at 5 k-points): 54 s on 16 vCPUs (Intel Xeon).", "r²SCAN single point, 2 runs (36 atoms): 9 s (24 k-points) and 13 s (96 k-points) on 16 vCPUs.", "r²SCAN single point with band energies, 2 runs (36 atoms, 24 k-points): 12 s (bands at 14 k-points) and 41 s (bands at 104 k-points) on 16 vCPUs (Intel Xeon).", "r²SCAN+SOC single point with band energies (36 atoms, 24 k-points, with a search for the band edges over many further k-points): 4.2 min on 16 vCPUs (Intel Xeon).", "Together these used 1.7 vCPU-hours.", "Of these, the runs added for a study of the band edges with spin–orbit coupling (methods run: r²SCAN, r²SCAN+SOC) used 86 vCPU-minutes.", "A calculation may also rest on runs that weren't added for it."]}}